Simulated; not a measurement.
{"material": "amorphous ZrO₂", "defect": "C in place of O", "method": "These results are calculated by density functional theory, in the hybrid HSE06 unless a key names another functional. The film is modelled by 6 periodic cells, with no surface, which were chosen from 12 for a low energy and a wide gap. First the learned potential PET-MAD-S 1.6 quenched them from the melt at about 70 K/ps, with springs to keep hot anions from pairing. r²SCAN then aged each by keeping whichever of over 100 local disturbances lowered it, and r²SCAN+rVV10 relaxed it to zero stress. Plain r²SCAN then relaxed its atoms once more. Each site is a random O atom of a cell. The film only relaxes about the defect, and isn't melted or annealed with it, so an impurity that was there during growth may be bonded otherwise. Our plane-wave PAW DFT code relaxed each charge at fixed volume and spin, first in r²SCAN (500 eV) from distorted starts and from the neighbouring charges' structures, and then in HSE06 (450 eV) from the best of those, at Γ. Spin–orbit coupling and zero-point motion are left out. Charged cells have Kumagai and Oba's correction, and vertical levels that of Gake et al., both in our own code, with the film's dielectric constants from perturbation theory in r²SCAN, at Γ in one to three of its cells.", "known_error": "In our tests, mostly on vacancies, H and main-group guests in oxides and nitrides, a site's thermodynamic level in HSE06 moved by 0.05 eV in VASP at the same structures (root mean square), by 0.2 in a cell four times as large, and by 0.2 with 60% more starts, which moved a mean of six sites by 0.1. Most hardly moved, and a few by 1 eV or more. Those starts moved HSE06's vertical levels by 0.4 eV, and formation energies in both HSE06 and r²SCAN by 0.2, apart from two sites in Si₃N₄. Where we compared them, HSE06's gaps of such cells lay from about 1.5 eV under measured ones (SiO₂ and AlN) to about 1 over (Nb₂O₅), so whether a level near an edge is in a real film's gap isn't settled.", "check_against_measurements": "In HSE06, eleven vertical levels in amorphous oxides were 0.9 eV from measured absorption, photoemission and detrapping energies (root mean square), which misses our bar of 0.6, though an absorption also has the attraction that these leave out. The error in a change was 1.2 eV, against 2.1 for predicting none. HSE06's thermodynamic levels in two silicate glasses failed against redox potentials in melts: under 80% of pairs were in order, and changes were worse than predicting none. A melt compensates each charge and these cells don't, and the errors follow the defect's charge, by about 1 eV for each unit.", "definitions": "A level is the Fermi level at which two relaxed charges are equal in energy, whatever barrier lies between them. A vertical level keeps the atoms of its first charge, and has no attraction between electron and hole. Each method's edges are its own highest filled and lowest empty levels of the same cell with nothing added. They can be tail states, and they and the film's own traps can lie on the miscoordinated atoms that a fast quench leaves. U is the level at which a charge gains an electron less that at which it loses one. It is given only at sites where every carrier is on or beside the defect, so its mean needn't be the difference of the mean levels. A carrier counts as spread if under about half of it lies in a sphere of 15 atoms' volume. So small a cell can't hold a shallow, hydrogen-like state. A state with no unpaired electron is spin-restricted. Each method has its own state of each charge, which is the lowest that it found, except that one with a spread carrier has to be 0.7 eV lower to count, and one with a carrier trapped elsewhere 0.5 eV. Charges that weren't tried can be lower, as the film itself can trap further carriers. A bond is any contact within 0.45 Å of the covalent radii's sum that no third atom bridges at over 80°. Formation energies have the Fermi level at the method's own valence edge, and exchange atoms with graphite and O₂ molecules. They leave out what the glass itself gained, where undoing the defect shows a gain. An atom's spin or share is that in its Voronoi cell.", "charges_tried": ["+2", "+1", "0", "−1", "−2"], "site": "6 of 6", "place_angstrom": [2.74, 5.62, 5.71], "bonds_of_the_O_that_was_there_in_r2scan": "Zr at 2.11, Zr at 2.15, Zr at 2.28, Zr at 2.40 Å", "the_host_cells_atoms_by_number_of_bonds_in_r2scan": {"O": {"2": 3, "3": 46, "4": 23}, "Zr": {"5": 1, "6": 15, "7": 19, "8": 1}}, "structure_before_relaxing_made_from_the_r2scan_host": {"lattice_angstrom": [[10.994, 0.081, 0.074], [0.081, 10.905, 0.126], [0.074, 0.126, 11.398]], "positions_angstrom": {"O1": [4.86, 6.27, 2.72], "O2": [1.33, 9.78, 9.16], "O3": [1.56, 4.63, 2.19], "O4": [8.63, 9.08, 5.44], "O5": [1.15, 8.59, 0.86], "O6": [3.17, 3.55, 7.18], "O7": [1.29, 1.63, 1.76], "O8": [3.25, 0.79, 4.55], "O9": [8.78, 1.88, 11.35], "O10": [1.94, 6.89, 8.3], "O11": [4.23, 0.2, 7.14], "O12": [4.74, 4.0, 4.58], "O13": [1.36, 8.25, 5.72], "O14": [10.68, 7.02, 3.38], "O15": [9.12, 9.49, 0.29], "O16": [6.85, 5.17, 5.95], "O17": [9.93, 2.84, 2.06], "O18": [4.96, 5.86, 8.53], "O19": [7.55, 9.6, 9.31], "O20": [7.05, 10.8, 6.62], "O21": [7.15, 7.21, 10.56], "O22": [6.08, 8.7, 4.34], "O23": [2.41, 1.27, 8.63], "O24": [8.53, 10.79, 3.04], "O25": [8.61, 3.41, 7.22], "O26": [5.68, 0.13, 3.44], "O27": [7.58, 5.42, 1.07], "O28": [0.25, 1.06, 4.26], "O29": [7.29, 3.99, 10.38], "O30": [9.87, 10.48, 9.27], "O31": [3.7, 9.11, 5.3], "O32": [3.99, 8.4, 8.26], "O33": [10.1, 6.32, 1.08], "O34": [4.88, 6.81, 5.82], "O35": [9.74, 4.17, 11.08], "O36": [2.22, 6.03, 0.09], "O37": [5.79, 3.35, 7.77], "O38": [5.4, 1.76, 5.48], "O39": [8.26, 4.4, 3.23], "O40": [3.13, 10.69, 11.05], "O41": [10.56, 3.95, 4.82], "O42": [4.65, 7.76, 10.76], "O43": [3.84, 3.52, 2.21], "O44": [0.65, 4.57, 8.17], "O45": [1.56, 3.14, 10.99], "O46": [7.77, 1.54, 8.84], "O47": [0.28, 0.12, 0.01], "O48": [0.97, 2.34, 6.91], "O49": [8.19, 2.13, 5.07], "O50": [9.76, 0.25, 6.69], "O51": [10.43, 7.45, 10.1], "O52": [6.68, 10.76, 0.66], "O53": [9.17, 5.47, 8.89], "O54": [4.88, 5.27, 11.4], "O55": [10.93, 6.08, 6.26], "O56": [7.51, 7.74, 2.2], "O57": [3.2, 4.48, 9.71], "O58": [2.13, 3.36, 4.54], "O59": [9.99, 8.19, 7.39], "O60": [2.49, 6.91, 3.2], "O61": [8.65, 6.5, 4.8], "O62": [4.62, 2.54, 10.69], "O63": [10.85, 9.64, 4.29], "O64": [10.77, 2.22, 9.39], "O65": [2.59, 9.57, 2.97], "O66": [6.43, 2.47, 2.07], "O67": [5.2, 10.3, 9.78], "O68": [3.85, 0.82, 1.68], "O69": [1.78, 10.8, 6.7], "O70": [5.13, 8.7, 1.71], "O71": [6.96, 8.06, 7.41], "Zr72": [1.81, 3.17, 8.94], "Zr73": [4.86, 4.76, 6.45], "Zr74": [8.81, 6.31, 2.68], "Zr75": [0.59, 2.77, 3.28], "Zr76": [10.78, 2.15, 0.3], "Zr77": [8.27, 11.0, 10.63], "Zr78": [2.06, 10.68, 1.35], "Zr79": [8.59, 9.63, 7.56], "Zr80": [4.85, 0.69, 11.36], "Zr81": [5.99, 8.37, 9.26], "Zr82": [1.09, 4.3, 6.12], "Zr83": [8.92, 3.3, 9.26], "Zr84": [1.01, 6.73, 1.73], "Zr85": [5.31, 10.55, 5.5], "Zr86": [2.97, 1.64, 6.38], "Zr87": [1.74, 10.13, 4.79], "Zr88": [10.83, 6.56, 8.28], "Zr89": [9.38, 0.24, 4.6], "Zr90": [4.16, 8.17, 3.35], "Zr91": [8.58, 4.17, 5.24], "Zr92": [4.9, 2.08, 3.3], "Zr93": [6.91, 7.29, 5.61], "Zr94": [7.09, 1.93, 6.89], "Zr95": [8.93, 6.11, 10.81], "Zr96": [6.99, 9.75, 2.47], "Zr97": [0.28, 0.51, 7.99], "Zr98": [10.95, 9.33, 10.79], "Zr99": [10.35, 7.87, 5.25], "Zr100": [8.01, 3.36, 1.32], "Zr101": [3.33, 10.3, 8.94], "Zr102": [2.94, 4.11, 0.49], "Zr103": [3.01, 7.53, 6.56], "Zr104": [3.26, 4.99, 3.58], "Zr105": [5.44, 4.09, 9.67], "Zr106": [3.37, 6.56, 9.74], "Zr107": [5.81, 6.78, 0.9], "C108": [2.74, 5.62, 5.71]}}, "gap_in_hse06_ev": 5.24, "gap_in_r2scan_ev": 4.07, "levels": [{"charges": "+2/+1", "above_valence_edge_in_hse06_ev": 2.61, "below_conduction_edge_in_hse06_ev": 2.63, "above_valence_edge_in_r2scan_ev": 1.72}, {"charges": "+1/0", "above_valence_edge_in_hse06_ev": 2.54, "below_conduction_edge_in_hse06_ev": 2.7, "above_valence_edge_in_r2scan_ev": 1.8}, {"charges": "0/−1", "above_valence_edge_in_hse06_ev": 3.48, "below_conduction_edge_in_hse06_ev": 1.76, "above_valence_edge_in_r2scan_ev": 2.56}, {"charges": "−1/−2", "above_valence_edge_in_hse06_ev": 2.96, "below_conduction_edge_in_hse06_ev": 2.28, "above_valence_edge_in_r2scan_ev": 2.23}, {"charges": "+2/0", "above_valence_edge_in_hse06_ev": 2.58, "below_conduction_edge_in_hse06_ev": 2.66, "above_valence_edge_in_r2scan_ev": 1.76}, {"charges": "0/−2", "above_valence_edge_in_hse06_ev": 3.22, "below_conduction_edge_in_hse06_ev": 2.02, "above_valence_edge_in_r2scan_ev": 2.4}], "vertical_levels": [{"from_charge": "+2", "to_charge": "+1", "above_valence_edge_in_hse06_ev": 5.02, "below_conduction_edge_in_hse06_ev": 0.22}, {"from_charge": "+1", "to_charge": "+2", "above_valence_edge_in_hse06_ev": 0.93, "below_conduction_edge_in_hse06_ev": 4.31}, {"from_charge": "+1", "to_charge": "0", "above_valence_edge_in_hse06_ev": 3.67, "below_conduction_edge_in_hse06_ev": 1.57}, {"from_charge": "0", "to_charge": "+1", "above_valence_edge_in_hse06_ev": 1.44, "below_conduction_edge_in_hse06_ev": 3.8}, {"from_charge": "−1", "to_charge": "0", "above_valence_edge_in_hse06_ev": 1.32, "below_conduction_edge_in_hse06_ev": 3.92}, {"from_charge": "−1", "to_charge": "−2", "above_valence_edge_in_hse06_ev": 3.96, "below_conduction_edge_in_hse06_ev": 1.28}, {"from_charge": "−2", "to_charge": "−1", "above_valence_edge_in_hse06_ev": 1.97, "below_conduction_edge_in_hse06_ev": 3.27}], "u_by_charge_in_hse06_ev": {"+1": -0.07, "0": 0.94, "−1": -0.52}, "states_in_hse06": [{"charge": "+2", "unpaired_electrons": 0, "carriers": "on or beside the defect", "lowest_of_the_charges_tried_at_fermi_levels": "below 2.58 eV", "formation_energy_in_r2scan_ev": 4.34, "correction_included_in_hse06_ev": 0.32, "bonds_of_the_added_C": "O at 1.45, O at 1.50, Zr at 2.29, Zr at 2.87 Å", "new_bonds_between_anions": ["O6–C108 at 1.45 Å", "O58–C108 at 1.50 Å"], "other_minima": [{"uncorrected_energy_over_this_in_hse06_ev": 0.17, "unpaired_electrons": 0}, {"uncorrected_energy_over_this_in_hse06_ev": 0.57, "unpaired_electrons": 2}], "unpaired_electrons_tried_in_either_method": [0, 2], "starts": {"HSE06": 3, "r²SCAN": 13}, "largest_force_ev_per_angstrom": 0.039, "relaxed_positions_of_atoms_that_moved_over_0.15_angstrom": {"O4": [8.54, 8.83, 5.56], "O6": [3.21, 3.62, 6.94], "O8": [3.07, 0.8, 4.59], "O13": [1.45, 8.06, 5.72], "O14": [10.66, 7.17, 3.34], "O17": [9.95, 3.04, 1.94], "O18": [4.88, 5.75, 8.38], "O19": [7.48, 9.76, 9.24], "O24": [8.51, 10.7, 3.2], "O25": [9.19, 3.64, 6.95], "O28": [0.04, 1.45, 4.28], "O29": [7.36, 4.03, 10.24], "O34": [4.73, 6.68, 5.6], "O39": [8.09, 4.44, 3.08], "O41": [10.33, 4.19, 4.48], "O44": [0.31, 4.47, 8.35], "O46": [7.98, 1.74, 8.69], "O49": [8.05, 2.18, 5.1], "O53": [9.07, 5.69, 8.84], "O55": [10.77, 6.1, 6.33], "O58": [2.05, 3.92, 4.89], "O59": [10.15, 8.32, 7.44], "O63": [10.88, 9.76, 4.59], "Zr75": [0.5, 3.01, 3.11], "Zr82": [0.29, 4.07, 6.22], "Zr83": [9.13, 3.54, 9.06], "Zr87": [1.85, 9.99, 4.88], "Zr89": [9.45, 0.43, 4.62], "Zr91": [8.38, 4.23, 5.04], "Zr100": [7.97, 3.41, 1.18], "Zr103": [3.06, 7.39, 6.61], "Zr104": [3.41, 4.99, 3.51], "C108": [2.52, 4.61, 6.14]}}, {"charge": "+1", "unpaired_electrons": 1, "carriers": "on or beside the defect", "formation_energy_in_r2scan_ev": 6.06, "correction_included_in_hse06_ev": 0.09, "bonds_of_the_added_C": "O at 1.39, Zr at 2.23, Zr at 2.26, Zr at 2.33, Zr at 2.78 Å", "new_bonds_between_anions": ["O6–C108 at 1.39 Å"], "atoms_with_most_spin": [{"atom": "C108", "spin": 0.6}, {"atom": "O6", "spin": 0.12, "from_the_added_atom_angstrom": 1.4, "bonds": "C at 1.39, Zr at 2.23, Zr at 2.37, Zr at 2.39, Zr at 2.62 Å"}], "unpaired_electrons_tried_in_either_method": [1, 3], "starts": {"HSE06": 1, "r²SCAN": 15}, "largest_force_ev_per_angstrom": 0.037, "relaxed_positions_of_atoms_that_moved_over_0.15_angstrom": {"O6": [3.05, 3.96, 6.93], "O16": [6.95, 5.29, 5.97], "O23": [2.62, 1.46, 8.57], "O55": [10.77, 6.03, 6.29], "O60": [2.49, 6.8, 3.35], "O63": [10.87, 9.64, 4.47], "Zr73": [5.05, 4.86, 6.47], "Zr82": [0.82, 4.21, 6.12], "C108": [2.82, 5.18, 6.31]}}, {"charge": "0", "unpaired_electrons": 0, "carriers": "on or beside the defect", "lowest_of_the_charges_tried_at_fermi_levels": "above 2.58 eV and below 3.22 eV", "formation_energy_in_r2scan_ev": 7.86, "bonds_of_the_added_C": "O at 1.51, Zr at 2.18, Zr at 2.21, Zr at 2.29, Zr at 2.46 Å", "new_bonds_between_anions": ["O6–C108 at 1.51 Å"], "other_minima": [{"uncorrected_energy_over_this_in_hse06_ev": 1.14, "unpaired_electrons": 2}], "unpaired_electrons_tried_in_either_method": [0, 2], "starts": {"HSE06": 2, "r²SCAN": 17}, "largest_force_ev_per_angstrom": 0.017, "relaxed_positions_of_atoms_that_moved_over_0.15_angstrom": {"O6": [3.05, 3.92, 6.87], "O12": [4.91, 3.99, 4.5], "O13": [1.41, 8.13, 5.81], "O16": [6.97, 5.28, 5.95], "O23": [2.61, 1.45, 8.56], "O55": [10.77, 6.02, 6.29], "O60": [2.5, 6.8, 3.35], "O63": [10.88, 9.63, 4.45], "Zr73": [5.01, 4.83, 6.39], "Zr82": [0.9, 4.24, 6.11], "Zr87": [1.81, 10.01, 4.85], "Zr103": [3.07, 7.42, 6.66], "C108": [2.89, 5.21, 6.09]}}, {"charge": "−1", "unpaired_electrons": 1, "carriers": "on or beside the defect", "formation_energy_in_r2scan_ev": 10.43, "correction_included_in_hse06_ev": 0.07, "bonds_of_the_added_C": "Zr at 2.17, Zr at 2.22, Zr at 2.25, Zr at 2.31 Å", "atoms_with_most_spin": [{"atom": "C108", "spin": 0.68}], "unpaired_electrons_tried_in_either_method": [1], "starts": {"HSE06": 1, "r²SCAN": 14}, "largest_force_ev_per_angstrom": 0.032, "relaxed_positions_of_atoms_that_moved_over_0.15_angstrom": {"O34": [4.97, 6.89, 5.99]}}, {"charge": "−2", "unpaired_electrons": 0, "lowest_of_the_charges_tried_at_fermi_levels": "above 3.22 eV", "formation_energy_in_r2scan_ev": 12.65, "correction_included_in_hse06_ev": 0.3, "bonds_of_the_added_C": "Zr at 2.09, Zr at 2.13, Zr at 2.19, Zr at 2.29 Å", "unpaired_electrons_tried_in_either_method": [0], "starts": {"HSE06": 1, "r²SCAN": 8}, "largest_force_ev_per_angstrom": 0.026, "relaxed_positions_of_atoms_that_moved_over_0.15_angstrom": {"O18": [5.09, 5.95, 8.75], "O34": [5.03, 6.87, 6.14], "O60": [2.51, 6.92, 2.93], "C108": [2.86, 5.67, 5.57]}}]}